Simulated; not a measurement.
{"formula": "K2Hg(CN)4", "space_group": "Fd-3m", "property": "the elastic constants, and the bulk, shear and Young's moduli", "method": {"name": "small strains, starting from the crystal as relaxed in revPBE", "program": "our DFT code", "run_in": "revPBE", "as_run": ["Our DFT code strained the relaxed crystal, in revPBE."], "in_general": "The cell is strained slightly along each independent direction, its atoms are relaxed, and the elastic constants are read from the stresses, in the ground state's own method and magnetic order. The moduli are Hill's means for a dense polycrystal at 0 K. They say how a perfect crystal gives at first, and nothing of when it yields or breaks. Our DFT code, VASP or ABINIT gives the forces and stresses, and our own scripts fit the constants to them. Outside our DFT code they also relax the atoms, and they correct VASP's stress for its cutoff."}, "notes": ["Our DFT code strained the relaxed crystal, in revPBE."], "structure": {"origin_choice": 2, "cell": {"a": 13.304}, "sites": [["K", "16c", 0, 0, 0], ["Hg", "8b", 0.375, 0.375, 0.375], ["C", "32e", 0.2785, 0.2785, 0.2785], ["N", "32e", 0.2276, 0.2276, 0.2276]], "relaxed_in": "revPBE", "starting_structure": "a calculated one from the Materials Project"}, "values": {"bulk_modulus_in_GPa": 12, "shear_modulus_in_GPa": 4, "Young's_modulus_in_GPa": 10}, "notes_on_the_results": {"notes": ["Elastic constants in GPa (atoms relaxed under strains of about 1%): C₁₁ = 17.7, C₁₂ = 9.6, C₄₄ = 3.2.", "A polycrystal, by Hill's mean: bulk modulus 12.3 GPa, shear modulus 3.5 GPa, Young's modulus 9.6 GPa, Poisson's ratio 0.37."]}, "run_times": {"this_calculation": ["Our DFT code, revPBE relaxation in a fixed cell for the elastic constants, 2 runs (22 atoms, 3×3×3 k-mesh, 5 steps): 9 to 11 s each on 16 vCPUs (AMD EPYC).", "Our DFT code, revPBE relaxation in a fixed cell for the elastic constants (22 atoms, 3×3×3 k-mesh, 1 step): 6 s on 4 vCPUs (AMD EPYC).", "Together these used 5.7 vCPU-minutes."]}}